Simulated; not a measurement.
{"formula": "VAuGa2", "space_group": "P4/mmm", "property": "magnetocrystalline anisotropy and orbital moments", "method": {"name": "r²SCAN with spin–orbit coupling, in the projected form, by second variation, summed by tetrahedra", "program": "dft", "known_error": "On 20 ferromagnetic metals in our tests, given their measured structures and orders, it had the measured easy direction for 16 and the anisotropy constant within a factor of two for 10, but another order can reverse its sign. r²SCAN has no unique form for spins that can tilt. On 60 random magnets with small cells, in the DFT code but with smearing, older PAW data and coarser k-meshes, the spin–orbit part in its multicollinear form, which we trust less, differed from the projected form's by a median of 21%, and had the other sign for 6. In the projected form, second variation came within 10% of self-consistent runs for 56 of the 58 of those that had both."}, "notes": ["With so heavy an element, second variation can be a third off a self-consistent result.", "The anisotropy is for 0 K, and includes the dipolar energy. We haven't tested the orbital moments against measurements.", "The remaining notes are on the crystal's structure and ground state.", "r²SCAN can give a metal moments that are too large, or that the real one lacks, and can choose the wrong order."], "structure": {"cell": {"a": 4.069, "c": 3.724}, "sites": [["V", "1a", 0, 0, 0], ["Au", "1c", 0.5, 0.5, 0], ["Ga", "2e", 0, 0.5, 0.5]], "relaxed_in": "r²SCAN", "starting_structure": "a calculated one from the Alexandria database"}, "values": {"anisotropy_constant_MJ_per_m3": -1.62, "anisotropy_energy_meV_per_magnetic_atom": -0.62, "easy_plane_at_right_angles_to": "c", "direction_is_clear_of_the_k_point_error": true, "orbital_moments_μB": {"spins along c": {"V": -0.025}, "spins along a": {"V": -0.02}}}, "ground_state": {"method": "r²SCAN", "program": "dft", "energy_above_hull_meV_per_atom": 46, "magnetic_order": "antiferromagnetic"}, "notes_on_the_results": {"notes": ["In the calculated order, spins are parallel out to 3.72 Å, and opposed in all of the V–V pairs at 4.07 Å and in all at 5.52 Å. The real crystal's pattern can be another.", "Spin–orbit coupling is added to the collinear state by second variation. In r²SCAN the spin moments within atomic spheres are V ±1.85 μB.", "The spins lie in the plane at right angles to c. Along c they cost 0.62 meV per magnetic atom more, so K = −1.62 MJ/m³, to within about 0.10 from the k-points and how they are summed.", "In meV per magnetic atom, the energy along a less that along c is made of −0.67 from spin–orbit coupling in second variation with smearing, +0.04 from removing the smearing and +0.01 from the dipolar fields between the atoms (without a sample's shape). Half the change in each element's spin–orbit energy is V −0.11, Au −1.02, Ga +0.06. That splits what two elements cause together equally between them, and would add up to the first part if second order were exact. Here the shares add up to −1.07, which is far from it, so they are at best a rough guide to which element causes the anisotropy.", "Orbital moments are means over a site's atoms, projected on orthogonalised (Löwdin) atomic orbitals, in second variation, and positive where parallel to the atom's spin.", "The dipolar part is summed over the spin density of the run without spin–orbit coupling. It leaves out each atom's field on itself, taking an atom to be all the points that lie nearest to it.", "In its projected form, r²SCAN sees the spin density only along the direction that is being tested, so a tilt of the spins away from that direction has no exchange field.", "By the DFT code's own check, second variation's spin–orbit part may be off even in sign, through terms of higher order in the coupling or too coarse a k-mesh.", "The finest k-mesh has 3,456 points. The directions' energies are summed on it by tetrahedra, which have no smearing but converge more slowly with the k-mesh. The density, the spin and orbital moments and the elements' shares have a Gaussian smearing of 0.1 eV. The PAW data and the cutoff, of 462 eV, are the defaults of the DFT code."]}, "run_times": {"this_property": ["r²SCAN single point (8 atoms, 432 k-points, spin-polarised): 40 s on 4 vCPUs (Intel Xeon).", "NumPy and SciPy, dipolar sum over the spin density: 7 s on 4 vCPUs (Intel Xeon).", "r²SCAN single point with force-theorem magnetic anisotropy, continued from the converged state (8 atoms, 432 k-points, 3,456-point k-mesh for the non-self-consistent bands, spin-polarised): 5.6 min on 4 vCPUs (Intel Xeon).", "Together these used 26 vCPU-minutes."]}}